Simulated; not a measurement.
{"formula": "Hf2Fe2Si2C", "space_group": "C2/m", "property": "band gap", "method": {"name": "HSE06, without phonons or spin–orbit coupling", "program": "dft", "known_error": "In our tests HSE06 closed several narrow gaps, of up to 0.3 eV, and an optical one of 0.75 eV. A zero can also be false where the real crystal has a lower symmetry."}, "notes": ["The remaining notes are on the crystal's structure and ground state.", "r²SCAN puts the magnetic metals Cr, Fe and Co too low in energy beside many of their compounds, so one that has been made can seem unstable, most of all where that element is among its competing phases."], "caution": "Some of these results are doubtful; see the notes after them.", "values": {"band_gap_eV": 0.0, "sizes_of_the_largest_moments_within_atomic_spheres_μB": {"Fe": 1.61}}, "structure": {"cell": {"a": 10.012, "b": 3.678, "c": 6.372, "beta": 127.84}, "sites": [["Hf", "4i", 0.4378, 0, 0.7055], ["Fe", "4i", 0.2062, 0, 0.0974], ["Si", "4i", 0.1515, 0, 0.6897], ["C", "2a", 0, 0, 0]], "relaxed_in": "r²SCAN", "starting_structure": "a calculated one from the Alexandria database"}, "ground_state": {"method": "r²SCAN", "program": "dft", "energy_above_hull_meV_per_atom": 127, "band_gap_eV": 0.0, "band_gap_with_spin_orbit_eV": 0.0, "magnetic_order": "antiferromagnetic"}, "notes_on_the_results": {"notes": ["The moments change markedly in HSE06: one on Fe is 1.61 μB, against 0.54 μB in r²SCAN.", "In a metal a hybrid usually overstates the moments of d electrons, so the larger moment needn't be the right one.", "The remaining notes are on the crystal's structure and ground state.", "DFT often gives a metal weak moments that the real one lacks, so this one's may not be real."]}, "run_times": {"this_property": ["HSE06 single point with band energies (14 atoms, 108 k-points, bands at 12 k-points, spin-polarised): 1.7 min on 16 vCPUs (AMD EPYC).", "HSE06 single point (14 atoms, 108 k-points, spin-polarised): 61 s on 16 vCPUs (AMD EPYC).", "Together these used 43 vCPU-minutes."]}}